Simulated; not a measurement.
{"formula": "NaZnAsO4", "space_group": "P6_3", "property": "orbital make-up of the electronic states", "method": {"name": "r²SCAN, with Löwdin's projections of the states", "program": "our DFT code", "known_error": "In our tests on 61 crystals, our DFT code and VASP agreed within 0.05 eV on a centre and 1 point on a share nine times in ten, but another choice of orbitals often changes a share by 10 to 60% of itself, and typically moves a centre by 0.1 eV, or by 0.3 for an early metal's d and 0.7 for a metal's p."}, "notes": ["Our DFT code projects the states on free atoms' orbitals, made orthogonal by Löwdin's method, and our own script averages over energy, so counts and shares are approximate.", "A shell's centre is the mean energy of the middle 80% of its filled states, over all its element's atoms, and its marks are the means around their 10% and 90% points. Its count includes its share of the bonds, so a formally empty shell has one too.", "What a shell has below the lowest energy that is counted, as in the 2s bands of N, O and F, is left out, so its count can be short.", "In our tests against measurement (in arXiv:1505.05245 and arXiv:2007.11150), r²SCAN put the d states of Zn and Cd 1.6 to 3.2 eV too high.", "Energies are from the valence-band top, and states are counted down to −12 eV, or −17 for Zn 3d and As 4s. A shell may have gaps between its marks, so its centre is a mean and needn't be a level. Weight in a distant band can pull a mark far out, and the centre too.", "The shares of the highest filled and the lowest empty state are means over any states that are degenerate with them. Those within 0.3 eV can differ, since a flatter band nearby can outweigh that state.", "The remaining notes are on the crystal's structure and ground state.", "The gap in r²SCAN is typically 20 to 30% too narrow, by our tests."], "caution": "Some of these results are doubtful; see the notes after them.", "structure": {"cell": {"a": 8.976, "c": 8.203}, "sites": [["Na", "2a", 0, 0, 0], ["Na", "2b", "1/3", "2/3", 0.0116], ["Na", "2b", "1/3", "2/3", 0.4271], ["Zn", "6c", 0.0154, 0.3392, 0.3058], ["As", "6c", 0.028, 0.3417, 0.6993], ["O", "6c", 0.0969, 0.8749, 0.2059], ["O", "6c", 0.0996, 0.5703, 0.2213], ["O", "6c", 0.1317, 0.3957, 0.5188], ["O", "6c", 0.1836, 0.412, 0.844]], "relaxed_in": "r²SCAN", "starting_structure": "a calculated one from the Materials Project"}, "values": {"filled_shells": {"Zn 3d": {"electrons_per_atom": 9.9, "centre_eV": -3.79, "lower_mark_eV": -5.1, "upper_mark_eV": -1.4}, "As 4s": {"electrons_per_atom": 0.5, "centre_eV": -8.22, "lower_mark_eV": -8.3, "upper_mark_eV": -6.6}, "As 4p": {"electrons_per_atom": 1.2, "centre_eV": -4.41, "lower_mark_eV": -5.5, "upper_mark_eV": -2.2}, "O 2p": {"electrons_per_atom": 5.1, "centre_eV": -2.16, "lower_mark_eV": -5.7, "upper_mark_eV": -0.3}}, "shares_within_0.3_eV_of_the_valence_band_top_percent": {"O 2p": 89, "Zn 3d": 10, "the rest": 1}, "shares_within_0.3_eV_of_the_conduction_band_bottom_percent": {"O 2p": 13, "As 4s": 10, "the rest": 76}, "shares_of_the_highest_filled_state_percent": {"O 2p": 89, "Zn 3d": 10, "the rest": 1}, "shares_of_the_lowest_empty_state_percent": {"O 2p": 11, "As 4s": 10, "the rest": 79}}, "ground_state": {"method": "r²SCAN", "program": "our DFT code", "energy_above_hull_meV_per_atom": 0, "magnetic_order": "none"}, "notes_on_the_results": {"notes": ["The rest of the states lies in shells that aren't named, such as most elements' outer s, or in no orbital, as between the atoms. At the conduction-band bottom it is so large that the named shells are a poor description. Most metals' empty p shells aren't projected on, so their neighbours' counts and shares take in part of that weight."]}, "run_times": {"this_property": ["Our DFT code, r²SCAN single point with density of states (42 atoms, 48 k-points, 7×7×7 k-mesh for the density of states): 3.3 min on 16 vCPUs (Intel Xeon)."]}}